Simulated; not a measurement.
{"formula": "Fe3Cr2Ti(PO4)6", "space_group": "P1", "property": "electric field gradients and quadrupole couplings", "method": {"name": "r²SCAN+U (U = 2.5 eV on Fe, 1 eV on Cr and 1.4 eV on Ti)", "program": "dft", "known_error": "In our tests on 74 crystals, none a known magnet or with a U, 83 quadrupole couplings lay typically 10% from the measured ones, but small ones can be far off, and in four salts with nearly degenerate d orbitals Fe's Mössbauer splittings were mostly 1.6 to 3 times too large."}, "notes": ["The gradients are for atoms at rest. Vzz is the tensor's principal value of largest size. A coupling is the size of eQVzz/h, for the isotope's tabulated quadrupole moment Q (Stone, IAEA, INDC(NDS)-0833, 2021). A site's number counts its element's sites in the structure's order.", "The gradients are those of the magnetic state, whose order, uneven filling of the orbitals or slight distortion can give a site a gradient or an asymmetry that the structure's symmetry forbids. Where it makes a site's atoms differ, the largest is given. An NQR line leaves out the hyperfine field of that order, which would split it.", "The remaining notes are on the crystal's structure and ground state.", "In our tests on oxides, the gap in r²SCAN with a U missed measured ones by 0.5 eV on average, and was about as often too wide as too narrow.", "r²SCAN+U can choose the wrong magnetic order, or give one to a crystal that really has none.", "With a U, an order of the d orbitals can distort a crystal far more than it really does."], "caution": "Some of these results are doubtful; see the notes after them.", "values": {"sites": {"Fe1": {"Vzz_1e21_V_per_m2": 2.8, "asymmetry": 0.36}, "Fe2": {"Vzz_1e21_V_per_m2": 2.42, "asymmetry": 0.7}, "Fe3": {"Vzz_1e21_V_per_m2": 2.46, "asymmetry": 0.73}, "Cr1": {"Vzz_1e21_V_per_m2": 2.04, "asymmetry": 0.8, "isotope": "53Cr", "quadrupole_coupling_size_MHz": 7.4, "highest_NQR_line_MHz": 4.07}, "Cr2": {"Vzz_1e21_V_per_m2": -9.24, "asymmetry": 0.43, "isotope": "53Cr", "quadrupole_coupling_size_MHz": 33.5, "highest_NQR_line_MHz": 17.3}, "Ti": {"Vzz_1e21_V_per_m2": -1.84, "asymmetry": 0.98, "isotope": "49Ti", "quadrupole_coupling_size_MHz": 11.0, "highest_NQR_line_MHz": 2.11}, "P1": {"Vzz_1e21_V_per_m2": 1.97, "asymmetry": 0.55}, "P2": {"Vzz_1e21_V_per_m2": 1.95, "asymmetry": 0.27}, "P3": {"Vzz_1e21_V_per_m2": 2.12, "asymmetry": 0.67}, "P4": {"Vzz_1e21_V_per_m2": 2.25, "asymmetry": 0.71}, "P5": {"Vzz_1e21_V_per_m2": 1.88, "asymmetry": 0.55}, "P6": {"Vzz_1e21_V_per_m2": 1.89, "asymmetry": 0.55}, "O1": {"Vzz_1e21_V_per_m2": 9.56, "asymmetry": 0.16, "isotope": "17O", "quadrupole_coupling_size_MHz": 5.92, "highest_NQR_line_MHz": 1.77}, "O2": {"Vzz_1e21_V_per_m2": 10.4, "asymmetry": 0.75, "isotope": "17O", "quadrupole_coupling_size_MHz": 6.47, "highest_NQR_line_MHz": 1.78}, "O3": {"Vzz_1e21_V_per_m2": 10.3, "asymmetry": 0.59, "isotope": "17O", "quadrupole_coupling_size_MHz": 6.36, "highest_NQR_line_MHz": 1.8}, "O4": {"Vzz_1e21_V_per_m2": 10.6, "asymmetry": 0.05, "isotope": "17O", "quadrupole_coupling_size_MHz": 6.56, "highest_NQR_line_MHz": 1.97}, "O5": {"Vzz_1e21_V_per_m2": 9.97, "asymmetry": 0.13, "isotope": "17O", "quadrupole_coupling_size_MHz": 6.17, "highest_NQR_line_MHz": 1.85}, "O6": {"Vzz_1e21_V_per_m2": 9.96, "asymmetry": 0.89, "isotope": "17O", "quadrupole_coupling_size_MHz": 6.16, "highest_NQR_line_MHz": 1.66}, "O7": {"Vzz_1e21_V_per_m2": 10.4, "asymmetry": 0.82, "isotope": "17O", "quadrupole_coupling_size_MHz": 6.46, "highest_NQR_line_MHz": 1.76}, "O8": {"Vzz_1e21_V_per_m2": 10.6, "asymmetry": 0.11, "isotope": "17O", "quadrupole_coupling_size_MHz": 6.59, "highest_NQR_line_MHz": 1.97}, "O9": {"Vzz_1e21_V_per_m2": 10.7, "asymmetry": 0.09, "isotope": "17O", "quadrupole_coupling_size_MHz": 6.63, "highest_NQR_line_MHz": 1.99}, "O10": {"Vzz_1e21_V_per_m2": 10.4, "asymmetry": 0.81, "isotope": "17O", "quadrupole_coupling_size_MHz": 6.44, "highest_NQR_line_MHz": 1.76}, "O11": {"Vzz_1e21_V_per_m2": 9.96, "asymmetry": 0.9, "isotope": "17O", "quadrupole_coupling_size_MHz": 6.16, "highest_NQR_line_MHz": 1.66}, "O12": {"Vzz_1e21_V_per_m2": 9.67, "asymmetry": 0.08, "isotope": "17O", "quadrupole_coupling_size_MHz": 5.99, "highest_NQR_line_MHz": 1.79}, "O13": {"Vzz_1e21_V_per_m2": 10.5, "asymmetry": 0.08, "isotope": "17O", "quadrupole_coupling_size_MHz": 6.49, "highest_NQR_line_MHz": 1.94}, "O14": {"Vzz_1e21_V_per_m2": 9.97, "asymmetry": 0.64, "isotope": "17O", "quadrupole_coupling_size_MHz": 6.17, "highest_NQR_line_MHz": 1.73}, "O15": {"Vzz_1e21_V_per_m2": 10.4, "asymmetry": 0.77, "isotope": "17O", "quadrupole_coupling_size_MHz": 6.42, "highest_NQR_line_MHz": 1.76}, "O16": {"Vzz_1e21_V_per_m2": 9.56, "asymmetry": 0.09, "isotope": "17O", "quadrupole_coupling_size_MHz": 5.92, "highest_NQR_line_MHz": 1.77}, "O17": {"Vzz_1e21_V_per_m2": 10.2, "asymmetry": 0.15, "isotope": "17O", "quadrupole_coupling_size_MHz": 6.32, "highest_NQR_line_MHz": 1.89}, "O18": {"Vzz_1e21_V_per_m2": 9.67, "asymmetry": 0.51, "isotope": "17O", "quadrupole_coupling_size_MHz": 5.98, "highest_NQR_line_MHz": 1.72}, "O19": {"Vzz_1e21_V_per_m2": 9.76, "asymmetry": 0.64, "isotope": "17O", "quadrupole_coupling_size_MHz": 6.04, "highest_NQR_line_MHz": 1.7}, "O20": {"Vzz_1e21_V_per_m2": 9.78, "asymmetry": 0.07, "isotope": "17O", "quadrupole_coupling_size_MHz": 6.05, "highest_NQR_line_MHz": 1.81}, "O21": {"Vzz_1e21_V_per_m2": 10.1, "asymmetry": 0.11, "isotope": "17O", "quadrupole_coupling_size_MHz": 6.23, "highest_NQR_line_MHz": 1.87}, "O22": {"Vzz_1e21_V_per_m2": 9.98, "asymmetry": 0.63, "isotope": "17O", "quadrupole_coupling_size_MHz": 6.18, "highest_NQR_line_MHz": 1.74}, "O23": {"Vzz_1e21_V_per_m2": 9.45, "asymmetry": 0.43, "isotope": "17O", "quadrupole_coupling_size_MHz": 5.85, "highest_NQR_line_MHz": 1.7}, "O24": {"Vzz_1e21_V_per_m2": 10.3, "asymmetry": 0.12, "isotope": "17O", "quadrupole_coupling_size_MHz": 6.38, "highest_NQR_line_MHz": 1.91}}}, "structure": {"cell": {"a": 8.323, "b": 8.405, "c": 8.508, "alpha": 60.75, "beta": 61.08, "gamma": 61.5}, "sites": [["Fe", "1a", 0, 0, 0], ["Fe", "1a", 0.2135, 0.2085, 0.2046], ["Fe", "1a", 0.5019, 0.5012, 0.5048], ["Cr", "1a", 0.3578, 0.3558, 0.3557], ["Cr", "1a", 0.8569, 0.8568, 0.8577], ["Ti", "1a", 0.7154, 0.7107, 0.7107], ["P", "1a", 0.1114, 0.8003, 0.3899], ["P", "1a", 0.3092, 0.603, 0.905], ["P", "1a", 0.4044, 0.1047, 0.8054], ["P", "1a", 0.6007, 0.9094, 0.3184], ["P", "1a", 0.8127, 0.4006, 0.1041], ["P", "1a", 0.9026, 0.3092, 0.6045], ["O", "1a", 0.0404, 0.8366, 0.2396], ["O", "1a", 0.1021, 0.3116, 0.4471], ["O", "1a", 0.1076, 0.7552, 0.9244], ["O", "1a", 0.1731, 0.9631, 0.35], ["O", "1a", 0.2522, 0.0266, 0.8507], ["O", "1a", 0.278, 0.6036, 0.4004], ["O", "1a", 0.3096, 0.4423, 0.1033], ["O", "1a", 0.3543, 0.53, 0.7524], ["O", "1a", 0.3664, 0.1712, 0.9605], ["O", "1a", 0.4105, 0.2671, 0.6064], ["O", "1a", 0.4355, 0.1057, 0.3163], ["O", "1a", 0.4693, 0.6798, 0.852], ["O", "1a", 0.5304, 0.7507, 0.3643], ["O", "1a", 0.6106, 0.9519, 0.7816], ["O", "1a", 0.6122, 0.4052, 0.2637], ["O", "1a", 0.6718, 0.8616, 0.4772], ["O", "1a", 0.7516, 0.3456, 0.5301], ["O", "1a", 0.7524, 0.935, 0.1217], ["O", "1a", 0.7899, 0.6037, 0.9466], ["O", "1a", 0.8389, 0.4707, 0.6793], ["O", "1a", 0.8667, 0.2477, 0.0277], ["O", "1a", 0.9211, 0.1106, 0.7611], ["O", "1a", 0.9585, 0.771, 0.5906], ["O", "1a", 0.9669, 0.3705, 0.1715]], "relaxed_in": "r²SCAN+U (U = 2.5 eV on Fe, 1 eV on Cr and 1.4 eV on Ti)", "starting_structure": "a calculated one from the Materials Project"}, "ground_state": {"method": "r²SCAN+U", "program": "dft", "energy_above_hull_meV_per_atom": 62, "magnetic_order": "ferrimagnetic", "kind_of_order_is_decided_in_this_method": false}, "notes_on_the_results": {"notes": ["Where the asymmetry is near 1, Vzz's sign and axis say little.", "The remaining notes are on the crystal's structure and ground state.", "The crystal's relaxation began in space group R3 with 36 atoms in the primitive cell, and didn't keep that symmetry.", "The magnetic order is undecided, since the lowest states are too close to rank with confidence.", "The electrons with a U may settle in several states, and this is the lowest that a search found in this cell."]}, "run_times": {"this_property": ["r²SCAN+U single point with electric field gradients (36 atoms, 144 k-points, spin-polarised): 4.1 min on 16 vCPUs (AMD EPYC)."]}}